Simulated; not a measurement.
{"molecule": "MoMeF3", "what": "The cross section and rate for the ionisation of trifluoro(methyl)molybdenum by electrons, with its polarisability, in the gas", "formula": "CH3F3Mo", "ligands": {"Me": "methyl"}, "about": "Each species is calculated as one molecule in vacuum, in its lowest form found. Molecules are chosen to fill series, and some have never been made.", "series": ["The ions of MMeF3, in the gas", "The ions of MoF3X, in the gas", "The ions of MoMe₄₋ₙFₙ, in the gas", "The ions of MoMeFₙ, in the gas"], "method": {"structure": "The lowest form found of the neutral, a triplet, from starts that the learned potential OrbMol-v2 proposed. It was relaxed in ωB97X-D3(BJ), in PySCF.", "cross_section": "The binary-encounter-Bethe (BEB) model of Kim and Rudd (Phys. Rev. A 50, 3954), a formula with no fitted constant, on the binding and kinetic energies of Hartree–Fock orbitals from PySCF 2.15.1. Those are in def2-TZVP. The level with the largest share (98%) of the orbital that ωB97X-D3(BJ)'s ion lacks is moved to ωB97M-V's vertical ionisation energy, as is any that lies above that, and the others keep Hartree–Fock's energies, which are often too deep. The rates depend strongly on those levels, so they're rougher than the peak. It's the total over all the ions that a collision gives, but leaves out excitation followed by autoionisation. Orbitals of like energies are listed together. Atoms beyond Ne have that basis uncontracted, and SBKJC core potentials, after Huo and Kim (Chem. Phys. Lett. 319, 576). Ionisation from those cores is left out.", "on_G₀W₀'s_levels": "The same sum, on ωB97X-D3(BJ)'s orbitals in that basis, with their binding energies from PySCF's G₀W₀ (density-fitted, by analytic continuation), and with no level moved. Each estimates a band of the photoelectron spectrum, without spin–orbit coupling, though beyond about 20 eV a real band often breaks up into satellites. Levels that DFT puts deeper than 40 eV only keep DFT's energies, and are marked so. A level's make-up is Löwdin's, in the free atoms' orbitals. Each spin has levels of its own, which only roughly stand for the ion's multiplets.", "dipole_and_polarisability": "ωB97M-V without its VV10 term, in PySCF, with all electrons in x2c-TZVPPall and diffuse functions. The polarisability is the electronic part alone, from the dipole in small static fields."}, "checks_against_measurements": ["On 1 measured peak cross section of a transition metal's compound, BEB on Hartree–Fock's levels is off by 0.30 Å² (2.0%), but that is too few to judge. BEB on G₀W₀'s levels is off by 9.7%.", "The rates, and the cross sections away from the peak, aren't checked.", "On 23 measured first photoelectron bands of transition metals' compounds (mostly closed shells), G₀W₀ is off by a mean of 0.25 eV (2.6%) and at most 0.7 eV, which passes the limit of 5% that was set beforehand. Their deeper levels aren't checked.", "On 16 measured polarisabilities (of hydrides, halides, three metallocenes and OsO4), ωB97M-V is off by a mean of 0.31 Å³ (3.6%), which passes the limit of 6% that was set beforehand, as do its trends. It had no case like this one, so this counts as unchecked."], "vertical_ionisation_energy_eV": {"ωB97M-V": 9.21, "PBE0-D3(BJ)": 9.16, "r²SCAN-D4": 8.85, "B2GP-PLYP-D3(BJ)": 9.1, "CCSD(T)": 9.16}, "Hartree–Fock_orbitals_[binding_eV,kinetic_eV,electrons]": [[12.3, 71.6, 2, "moved to the ionisation energy"], [12.5, 36.3, 2], [15.8, 32.0, 4], [17.3, 82.4, 7], [17.8, 78.5, 3], [18.7, 78.7, 6], [19.2, 70.8, 2], [25.8, 34.1, 2], [41.9, 106.4, 5], [42.5, 105.7, 1], [50.8, 50.7, 1], [52.5, 51.6, 2], [56.0, 50.5, 3], [83.6, 33.2, 1], [86.8, 32.8, 1], [305.8, 435.9, 2], [715.2, 1013.4, 6]], "BEB_cross_section_Å²": {"10 eV": 0.0718, "12 eV": 0.263, "15 eV": 0.702, "20 eV": 2.05, "30 eV": 5.09, "50 eV": 8.09, "70 eV": 9.24, "100 eV": 9.65, "200 eV": 8.52, "500 eV": 5.47, "1000 eV": 3.44}, "its_peak": {"eV": 100, "Å²": 9.65}, "BEB_rate_coefficient_for_Maxwellian_electrons_m³_per_s": {"kT = 2 eV": {"value": 1.4e-16, "with_the_methods'_highest_and_lowest_ionisation_energies": [1.4e-16, 1.7e-16]}, "kT = 3 eV": {"value": 1.1e-15, "with_the_methods'_highest_and_lowest_ionisation_energies": [1.1e-15, 1.3e-15]}, "kT = 5 eV": {"value": 8.2e-15, "with_the_methods'_highest_and_lowest_ionisation_energies": [8.2e-15, 8.7e-15]}, "kT = 10 eV": {"value": 5e-14, "with_the_methods'_highest_and_lowest_ionisation_energies": [5e-14, 5.1e-14]}}, "on_G₀W₀'s_levels": {"G₀W₀_levels_[binding_eV,kinetic_eV,electrons,make-up]": [[9.3, 71.4, 2, "72% Mo 4d, 20% F 2p"], [11.4, 36.9, 1, "62% C 2p, 24% Mo 4d"], [11.7, 38.1, 1, "57% C 2p, 27% Mo 4d"], [14.5, 45.3, 4, "39% C 2p, 31% F 2p"], [15.0, 81.3, 5, "93% F 2p"], [15.2, 80.9, 3, "91% F 2p"], [15.5, 66.0, 2, "68% F 2p"], [16.2, 66.1, 2, "63% F 2p, 24% Mo 4d"], [16.4, 79.9, 4, "82% F 2p"], [16.6, 77.0, 2, "76% F 2p, 20% Mo 4d"], [22.6, 34.9, 2, "52% C 2s, 40% H 1s"], [36.0, 108.3, 5, "91% F 2s"], [36.8, 107.0, 1, "90% F 2s"], [45.9, 50.4, 1, "98% Mo 4p", "DFT's"], [47.6, 50.4, 3, "95% Mo 4p", "DFT's"], [48.7, 50.3, 2, "95% Mo 4p", "DFT's"], [74.7, 33.2, 2, "97% Mo 4s", "DFT's"], [279.7, 435.5, 2, "99% C 1s", "DFT's"], [673.8, 1012.9, 6, "100% F 1s", "DFT's"]], "BEB_cross_section_Å²": {"10 eV": 0.062, "12 eV": 0.285, "15 eV": 0.844, "20 eV": 3.01, "30 eV": 6.5, "50 eV": 9.8, "70 eV": 11.0, "100 eV": 11.4, "200 eV": 9.89, "500 eV": 6.28, "1000 eV": 3.93}, "its_peak": {"eV": 96, "Å²": 11.4}, "BEB_rate_coefficient_for_Maxwellian_electrons_m³_per_s": {"kT = 2 eV": 1.7e-16, "kT = 3 eV": 1.5e-15, "kT = 5 eV": 1.1e-14, "kT = 10 eV": 6.4e-14}, "agreement": "Its first level, at 9.30 eV, is 1% above ωB97M-V's vertical ionisation energy without its spin–orbit shift. Its peak is 18% above that on Hartree–Fock's levels, and its rate at kT = 3 eV is 30% above theirs."}, "in_ωB97M-V": {"dipole_moment_D": 0.62, "mean_polarisability_Å³": 7.79}, "atoms_in_ωB97X-D3(BJ)_Å": "Mo 0.000 0.000 0.000; C -0.574 0.730 1.854; H -1.051 -0.067 2.433; H -1.282 1.553 1.723; H 0.303 1.093 2.397; F 0.737 1.543 -0.717; F 1.171 -1.332 0.541; F -1.658 -0.527 -0.641", "run_times": ["ωB97X-D3(BJ) relaxations of a neutral species, with its vibrations, and its single points in four functionals and with spin–orbit coupling, and its ions at that structure, its Hartree–Fock orbitals and its dipole in small fields, in PySCF (8 atoms): 2,069 s on 4 vCPUs (AMD EPYC).", "ωB97X-D3(BJ) single points of a neutral and its cation, with the neutral's Hartree–Fock orbitals and G0W0 levels, in PySCF (8 atoms): 80 s on 4 vCPUs (Intel Xeon)."]}